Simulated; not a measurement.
{"formula": "RbBBr4", "space_group": "Pmn2_1", "property": "relaxed structure and formation energy", "method": {"name": "r²SCAN+rVV10", "program": "dft"}, "notes": ["A learned potential took the relaxation's first steps, and DFT finished it. No distortion of lower symmetry was looked for, except any that an order of spins or orbitals brings, so the crystal may be unstable against one.", "The hull is built from a list of measured and predicted phases of these elements, in the same method. Most of those were relaxed by a learned potential and then loosely by DFT, which in a few left the potential's cell as it was.", "A label such as Br1 counts that element's sites, in the structure's order.", "The gap of a halide in r²SCAN+rVV10 is typically 25 to 35% too narrow, by our tests."], "values": {"formation_energy_eV_per_atom": -1.063, "energy_above_hull_meV_per_atom": 16, "cohesive_energy_eV_per_atom": 3.24, "band_gap_eV": 5.19, "gap_is_direct": true, "least_direct_gap_eV": 5.19, "density_g_per_cm3": 3.57, "volume_Å3_per_atom": 32.29, "magnetic_order": "none", "dimensions_of_bonding": 3, "is_polar": true, "nearest_neighbours_Å": {"B–Br": 2.02, "Rb–Br": 3.3}, "neighbours": {"Rb": "10 Br at 3.30 to 4.12 Å", "B": "4 Br (1 at 2.02 and 3 at 2.03 Å)", "Br1": "1 B at 2.02 Å and 2 Rb at 3.30 and 3.49 Å", "Br2": "1 B at 2.03 Å and 2 Rb at 3.50 and 3.52 Å", "Br3": "1 B at 2.03 Å and 3 Rb (1 at 3.47, 1 at 3.81 and 1 at 4.12 Å)"}, "shortest_distances_of_other_pairs_Å": {"Rb–B": 3.79}, "lowest_mixture_of_other_formulas": [{"formula": "BBr3", "space_group": "P6_3/m", "share_of_atoms": 0.667, "formation_energy_eV_per_atom": -0.555, "structure_is_from": "the Materials Project"}, {"formula": "RbBr", "space_group": "Pm-3m", "share_of_atoms": 0.333, "formation_energy_eV_per_atom": -1.985, "structure_is_from": "the Materials Project"}], "energy_above_that_mixture_meV_per_atom": -31}, "structure": {"cell": {"a": 9.532, "b": 5.999, "c": 6.775}, "sites": [["Rb", "2a", 0, 0.1895, 0], ["B", "2a", 0, 0.8217, 0.4547], ["Br", "2a", 0, 0.1572, 0.4861], ["Br", "2a", 0, 0.6921, 0.7309], ["Br", "4b", 0.1705, 0.7237, 0.2978]], "relaxed_in": "r²SCAN+rVV10", "before_relaxation": {"source": "a calculated one from the Open Quantum Materials Database", "space_group": "Pmn2_1", "cell": {"a": 9.902, "b": 6.386, "c": 7.019}, "sites": [["Rb", "2a", 0, 0.1723, 0], ["B", "2a", 0, 0.8066, 0.4715], ["Br", "2a", 0, 0.1258, 0.4899], ["Br", "2a", 0, 0.69, 0.7412], ["Br", "4b", 0.1657, 0.71, 0.3243]]}}, "notes_on_the_results": {"notes": ["The formation energy is relative to bcc Rb, α-rhombohedral B and solid Br₂.", "The crystal lies 16 meV per atom above another structure of this formula, one built by analogy with a form of RbBCl₄, in space group Pnma. That structure has a formation energy of −1.079 eV per atom and 30.5 Å³ per atom, and is listed with 24 atoms in its primitive cell. On its own mesh of k-points, that structure's gap is 4.5 eV in r²SCAN+rVV10.", "The RbBr in the mixture lies 3 meV per atom below its usual form, which is in space group Fm-3m (COD 9009737).", "No moments survive from a start with parallel spins.", "The band gap is direct, at the zone-boundary point k = (0, 0.5, 0). Here k is in the reciprocal axes of the conventional cell."], "on_the_method": {"known_error": "On compounds with a large volume per atom in our tests, it missed measured formation enthalpies by 0.06 eV per atom and volumes by 1.7% on average. Its competing phases and elements may have used any of our builds. Put on one zero, their energies agreed within 0.13 meV per atom in nine of ten, but about one magnetic run in fifty ended in another state."}}, "run_times": {"relaxation_and_ground_state": ["The learned potential PET-MAD, first guess at the structure, which DFT may not use (12 atoms): 24 s on 4 vCPUs (AMD EPYC).", "r²SCAN+rVV10 single point, 2 runs (12 atoms): 17 s (24 k-points, spin-polarised) and 29 s (96 k-points) on 4 vCPUs (Intel Xeon).", "r²SCAN+rVV10 relaxation (12 atoms, 24 k-points, 5 steps): 29 s on 4 vCPUs (Intel Xeon).", "r²SCAN+rVV10 single point with band energies (12 atoms, 24 k-points, bands at 52 k-points): 12 s on 16 vCPUs (Intel Xeon).", "r²SCAN+rVV10 single point with band energies, 2 runs (12 atoms, 24 k-points): 12 s (bands at 6 k-points) and 16 s (bands at 19 k-points) on 4 vCPUs (Intel Xeon).", "Together these used 12 vCPU-minutes."]}}